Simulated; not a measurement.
{"formula": "Ba7SrTi8O24", "space_group": "I4mm", "property": "vacancy", "of": {"defect": "Ba vacancy", "site": ["Ba", "2a", 0, 0, 0.2486], "charge": 0}, "method": {"name": "r²SCAN supercell, relaxed in a fixed cell", "program": "dft", "known_error": "In 25 pure metals the vacancy's energy was 0.3 eV from the measured one on average and up to 1.1 eV off, and five vacancies other than O's in compounds with a gap were 0.2 to 1.1 eV too low; no alloy or metallic compound was checked, and of magnetic compounds only two oxides, whose O vacancies were 0.3 and 0.9 eV too high."}, "notes": ["It is in a supercell of 80 atoms that repeats every 9.9 Å.", "In the compound the chemical potential of Ba is at most its element's, and wherever it is lower, the vacancy costs less by as much.", "Only the neutral defect was calculated, though in a crystal with a gap a charged one may cost less.", "An element's sites are numbered in the order in which the structure lists them.", "The remaining notes are on the crystal's structure and ground state.", "The gap in r²SCAN is typically 20 to 30% too narrow, by our tests."], "caution": "Some of these results are doubtful; see the notes after them.", "structure": {"cell": {"a": 7.928, "c": 16.353}, "sites": [["Ba", "2a", 0, 0, 0], ["Ba", "2a", 0, 0, 0.2486], ["Ba", "2a", 0, 0, 0.4981], ["Ba", "4b", 0, 0.5, 0.2488], ["Ba", "4b", 0, 0.5, 0.499], ["Sr", "2a", 0, 0, 0.7528], ["Ti", "8c", 0.2482, 0.2482, 0.6292], ["Ti", "8c", 0.2489, 0.2489, 0.8774], ["O", "8c", 0.2455, 0.2455, 0.7406], ["O", "8c", 0.2494, 0.2494, 0.9894], ["O", "8d", 0.2466, 0, 0.8671], ["O", "8d", 0.2481, 0, 0.6189], ["O", "8d", 0.251, 0, 0.1201], ["O", "8d", 0.2511, 0, 0.3679]], "relaxed_in": "r²SCAN", "starting_structure": "an ordered model of a disordered alloy, made by putting other elements into a structure from the Materials Project or the Crystallography Open Database and relaxing it with the learned potential PET-OMat"}, "values": {"formation_energy_with_its_atom_put_in_its_element_eV": 9.3, "the_same_with_no_atom_moved_eV": 10.29, "element_as": "bcc Ba (space group Im-3m)", "change_of_net_moment_muB": 1.9}, "ground_state": {"method": "r²SCAN", "program": "dft", "energy_above_hull_meV_per_atom": 4, "magnetic_order": "none"}, "notes_on_the_results": {"notes": ["Of the sites that DFT relaxed, the cheapest is Ba2. The energy with no atom moved is rough, since it adds the gain by relaxing as found on the relaxation's coarser k-points.", "Relaxing moves the nearest atoms: 12 O by 0.05 Å outwards on average.", "The crystal's gap in r²SCAN is 2.24 eV, and the vacancy leaves 2.0 holes in the valence band or near it. Electrons or holes crowd the band of so small a cell, and an estimate of that, 0.22 eV, has been taken off the energy. Even so, the vacancy's energy can lie 0.5 eV from a lone one's.", "Many real oxides, nitrides and halides trap a hole on one or two anions beside a cation's vacancy, and a functional without exact exchange tends to spread it. So such a vacancy's empty levels may lie much deeper in the gap, and nothing here shows that it is a shallow acceptor.", "The final run's finer k-points raised the vacancy's energy by 0.10 eV, which is included. A learned potential (PET-OMat) gave DFT its first guesses, and found no other low minimum by pushing the atoms around this vacancy. 12 further starting structures for DFT, on three of the sites, had a new bond between two of the vacancy's anions. Those gave no clearly lower form. Also relaxed: Ba5 from its first guess, 0.04 eV higher (its largest move is Ti's 0.10 Å); Ba4 from its first guess, 0.05 eV higher (its largest move is Ti's 0.10 Å); Ba3, 0.08 eV higher (its largest move is Ti's 0.10 Å); Ba1, 0.10 eV higher; Ba5 from a starting structure with bonded anions, 0.55 eV higher; Ba4 from a starting structure with bonded anions, 0.58 eV higher; Ba5 from a starting structure with bonded anions, 0.60 eV higher; Ba4 from a starting structure with bonded anions, 0.61 eV higher; Ba2 from a starting structure with bonded anions, 0.65 eV higher; Ba5 from a starting structure with bonded anions, 0.66 eV higher; Ba4 from a starting structure with bonded anions, 0.68 eV higher; Ba2 from a starting structure with bonded anions, 0.72 eV higher; and 4 more."]}, "run_times": {"this_property": ["The learned potential PET-OMat, relaxations of a supercell with a vacancy (79 atoms, 5 defect positions): 7.8 min on 16 vCPUs (AMD EPYC).", "r²SCAN relaxation in a fixed cell, 23 runs (8 k-points): from 27 s (79 atoms, 4 steps) to 85 s (79 atoms, 12 steps) on 16 vCPUs (AMD EPYC), summing to 23 min.", "r²SCAN single point, 44 runs (79 atoms, spin-polarised): from 35 s (8 k-points) to 1.8 min (16 k-points) on 16 vCPUs (AMD EPYC), summing to 40 min.", "r²SCAN single point, 2 runs (40 atoms): 27 s (16 k-points) and 33 s (32 k-points) on 4 vCPUs (AMD EPYC).", "Together these used 19 vCPU-hours.", "Its runs, timed or not, include those on the perfect crystal, but not any shared ones behind its element's energy."]}}